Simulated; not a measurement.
{"formula": "Sc2Fe2Ga", "space_group": "Immm", "property": "plasma frequency and Fermi velocity", "method": {"name": "r²SCAN", "program": "The DFT code and BoltzTraP2 26.3.1", "known_error": "In our tests on 28 metals, its plasma frequencies missed the measured ones by 13% in the median and were mostly too high, most of all in the magnets Fe and FeSn, at 1.7 and 2.6 times the measured."}, "notes": ["BoltzTraP2 interpolated the bands from 539 irreducible k-points. The sums over the Fermi surface are at 300 K, without spin–orbit coupling. The plasma frequency is Drude's, unscreened. All electrons are taken to have one mean free path λ, which isn't calculated. Correlations that make electrons heavier are left out.", "These are the figures of the magnetic order that is given, and can change much with that order.", "The remaining notes are on the crystal's structure and ground state.", "r²SCAN puts the magnetic metals Cr, Fe and Co too low in energy beside many of their compounds, so one that has been made can seem unstable, most of all where that element is among its competing phases.", "r²SCAN can give a metal moments that are too large, or that the real one lacks, and can choose the wrong order."], "structure": {"cell": {"a": 4.157, "b": 5.084, "c": 7.907}, "sites": [["Sc", "4i", 0, 0, 0.3059], ["Fe", "4g", 0, 0.2662, 0], ["Ga", "2b", 0, 0.5, 0.5]], "relaxed_in": "r²SCAN", "starting_structure": "a calculated one from the Alexandria database"}, "values": {"plasma_frequency_eV": 2.44, "rms_fermi_velocity_1e5_m_per_s": 2.38, "resistivity_times_mean_free_path_1e-16_ohm_m2": 22.3, "lowest_plasma_frequency_eV": 1.95, "highest_plasma_frequency_eV": 3.08, "resistivity_times_mean_free_path_along_best_axis_1e-16_ohm_m2": 17.0, "resistivity_times_mean_free_path_along_worst_axis_1e-16_ohm_m2": 29.4}, "ground_state": {"method": "r²SCAN", "program": "dft", "energy_above_hull_meV_per_atom": 180, "magnetic_order": "antiferromagnetic"}, "notes_on_the_results": {"notes": ["The plasma frequency is 3.08 eV along a, 2.15 along b and 1.95 along c, with a root mean square of 2.44. On their own k-mesh, these sums have 0.67 states per eV and atom at the Fermi level.", "The resistivity times λ is 17.0 × 10⁻¹⁶ Ω m² along a, 23.8 along b and 29.4 along c, with a harmonic mean of 22.3."]}, "run_times": {"this_property": ["r²SCAN single point with band energies, 5 runs (10 atoms, 540 k-points, spin-polarised): from 14 s (bands at 90 k-points) to 61 s (bands at 320 k-points) on 16 vCPUs, summing to 3.2 min.", "BoltzTraP2, band interpolation and Boltzmann transport, 3 runs (10 atoms, 12 bands): from 5 s (90 irreducible k-points) to 6 s (539 irreducible k-points) on 4 vCPUs (AMD EPYC), summing to 17 s.", "Together these used 53 vCPU-minutes."]}}